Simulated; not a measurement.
{"title": "On Ni(111) with an adatom, one Ni atom takes 1 PF₃", "sort": "ligands on a metal's adatom", "process": "A model of a step in thermal atomic layer etching. Materials and reagents are varied systematically, so this pair needn't be a known or workable etch.", "surface": "Ni(111) with an adatom. The reacting atom is the added Ni. It starts with 3 Ni as neighbours.", "notation": "Each energy is that of its equation's right side less the left, so it's negative where energy is released. What isn't in square brackets is a gas.", "series": [{"series": "On metals with an adatom, a metal atom takes 1 PF₃", "what_changes": "the surface", "here": "Ni(111) with an adatom"}, {"series": "On a face-centred cubic metal's (111) face with an adatom, a metal atom takes 1 PF₃", "what_changes": "the metal", "here": "Ni"}, {"series": "On Ni(111) with an adatom, one Ni atom takes one PF₃ after another", "what_changes": "their number", "here": 1}], "method": {"slab": "The slab was cut from the crystal at r²SCAN+rVV10's lattice, with 3 atomic layers, of which the lowest is held at the bulk's places. One further atom sits where the crystal would go on. For this record DFT relaxed all but the 25 held atoms of the slab's 76 (Ni₇₆), in a periodic cell of 12.25 by 12.25 Å at 60° (1.30 nm²) that is 25 Å high.", "dft": "Plane-wave PAW DFT in our DFT code, with a cutoff of 570 eV (around which the plane waves fade out), a 3×3 mesh of k-points centred on Γ, Gaussian smearing of 0.1 eV and a dipole correction. Each gas is one molecule in a box, at the same cutoff. Structures were converged on r²SCAN+rVV10's own forces, to 0.03 eV/Å unless a doubt says otherwise, by our optimiser, in which a learned potential only chooses the next point. Each energy is then a single point with a search for lower electronic states, magnetic ones included. That search keeps the metal's magnetic order.", "search": "Each changed surface was searched with the potential PET-MAD-S 1.6, learned from r²SCAN without spin, with D3(BJ) added, in 144 relaxations from random starts, short hot dynamics and ligands placed anew. The lowest forms were then annealed and ranked again by a second learned potential, for further starts. Only forms in which every ligand is whole and bonded to the reacting atom, and no other metal atom has moved by over 1.6 Å, were counted. Each ligand also had to be no more than 0.3 Å further from the adatom than from the terrace. Molecules' shapes and spins were searched with the learned potential OrbMol-v2. DFT relaxed the lowest one or few of each, and its own lowest is given. A lower form may exist.", "crystal": "The bulk crystal is Ni in the space group Fm-3m, relaxed in r²SCAN+rVV10, with a 23×23×23 mesh of k-points."}, "known_errors": ["This sort of step hasn't been checked against measurements on surfaces.", "A search with twice the effort and another seed led DFT to a form of one of the changed surfaces over 0.1 eV lower in 11 of 46 repeated cases (by up to 1.33 eV). Those repeats were made without any deeper search. On halides, slabs with 1.5 to 2.1 times the atoms changed 12 cases' energies by 0.076 eV on average (2.1% of their mean size), and by at most 0.22. VASP, on the same structures and where it found the same total moments, changed 26 cases' energies by 0.035 eV on average (1.3% of their mean size), and by at most 0.18. A finer k-mesh changed 24 cases' energies by 0.007 eV on average (0.2% of their mean size), and by at most 0.08.", "Molecules and crystals passed our check of the changes between like cases, against measured or tabulated enthalpies, which include the vibrations that these energies lack. r²SCAN+rVV10's mean errors, with their shares of the enthalpies' mean size, were 0.17 eV (5%) for 19 sublimations of halides, 0.10 eV (9%) for 13 gaseous dimers and adducts, 0.31 eV (33%) for 9 gas reactions that each exchange two to four F for Cl (half of it from InF₃ alone) and 0.33 eV (35%) for 4 reactions that form gaseous acetylacetonates. In the first two groups its values mostly lie above the enthalpies. On r²SCAN+rVV10's structures the four shares were 4, 8, 50 and 52% in HSE06-D3(BJ); 11, 10, 39 and 46% in rev-vdW-DF2; 43, 42, 41 and 53% in RPBE; 4, 5, 35 and 24% in ωB97M-V.", "Energies are electronic ones, extrapolated to no smearing, with no zero-point, thermal or entropy terms and no spin–orbit coupling. They hold for this slab and coverage, and the slab's size wasn't varied for this case.", "These are differences between minima. No barrier was calculated, nor any decomposition of the ligands, and each gas is the one written molecule, though some would condense or form larger ones."], "values": [{"quantity": "energy to take up the last ligand", "definition": "[the starting surface] + PF₃ → [the surface with 1 PF₃ on its Ni atom]", "eV": {"r²SCAN+rVV10": -1.66, "rev-vdW-DF2": -1.37, "RPBE": -0.87}}, {"quantity": "energy for the atom to leave with its ligands", "definition": "[the surface with 1 PF₃ on its Ni atom] → [the surface without its Ni atom] + Ni(PF₃)", "eV": {"r²SCAN+rVV10": 3.45, "rev-vdW-DF2": 3.01, "RPBE": 2.23}}, {"quantity": "energy of the whole removal from this site", "definition": "[the starting surface] + PF₃ → [the surface without its Ni atom] + Ni(PF₃)", "eV": {"r²SCAN+rVV10": 1.79, "rev-vdW-DF2": 1.64, "RPBE": 1.36}}, {"quantity": "energy of the whole removal from the bulk crystal", "definition": "[one Ni atom's share of the bulk crystal] + PF₃ → Ni(PF₃)", "eV": {"r²SCAN+rVV10": 3.09, "rev-vdW-DF2": 2.79, "RPBE": 2.36}}], "notes": ["In the search for the surface with 1 PF₃ on its Ni atom, DFT met a form 0.77 eV lower in which a ligand broke up or bonded to another atom than a metal's. That form was passed over, so the state may be metastable."], "states": {"about": "All of these are r²SCAN+rVV10's, unless a key names another method. An atom's number is its place in the cell, and a bonded neighbour is any atom within about 1.3 times the sum of the covalent radii. Atoms' moments are Hirshfeld's. Where a molecule has no bound empty level, its LUMO is a state of its box. A d band's centre is taken from 10 eV below the Fermi level to 5 eV above. The dipole is the whole cell's, and is positive where its positive end is on top. Numbers differ from state to state. Positions are those of the reacting atom, its ligands and their bonded neighbours, or of the atoms around a vacancy, with the vacuum along +z.", "each": [{"state": "the starting surface", "formula": "Ni₇₆", "bonded_neighbours_Å": {"Ni76": "Ni68 2.29, Ni63 2.29, Ni64 2.29"}, "bonds_that_tie_it_to_the_surface_Å": {"Ni76": [2.29, 2.29, 2.29]}, "bader_charges_e": {"Ni76": 0.11}, "moments_muB": {"cell": 57.76, "Ni76": 0.97}, "work_function_eV": 4.6, "d_band_centres_from_the_fermi_level_eV": {"Ni76": -1.44}, "cell's_moment_by_method_muB": {"r²SCAN+rVV10": 57.8, "rev-vdW-DF2": 52.6, "RPBE": 52.8}, "dipole_e_Å": 0.22, "positions_Å": "Ni63 7.34 4.24 9.96; Ni64 9.81 4.24 9.96; Ni68 8.58 6.38 9.96; Ni76 8.57 4.95 11.76"}, {"state": "the surface with 1 PF₃ on its Ni atom", "formula": "Ni₇₆PF₃", "other_starts_relaxed_by_dft_lie_higher_by_eV": [0.17], "bonded_neighbours_Å": {"Ni76": "P77 2.04, Ni68 2.29, Ni63 2.32, Ni64 2.38"}, "bonds_that_tie_it_to_the_surface_Å": {"Ni76": [2.29, 2.32, 2.38]}, "ligands'_bonds_to_metal_atoms_Å": ["PF₃: P77–Ni76 2.04"], "rise_from_its_starting_place_Å": 0.03, "bader_charges_e": {"Ni76": 0.07, "P77": 2.45, "sum over the ligands": -0.04}, "moments_muB": {"cell": 57.62, "Ni76": 0.47, "P77": -0.02}, "work_function_eV": 4.89, "d_band_centres_from_the_fermi_level_eV": {"Ni76": -1.58}, "cell's_moment_by_method_muB": {"r²SCAN+rVV10": 57.6, "rev-vdW-DF2": 51.6, "RPBE": 52.0}, "dipole_e_Å": 0.01, "positions_Å": "Ni63 7.34 4.23 9.97; Ni64 9.80 4.24 9.98; Ni68 8.58 6.39 9.92; Ni76 8.51 5.07 11.79; P77 8.21 3.64 13.21; F78 6.75 3.26 13.59; F79 8.78 3.77 14.66; F80 8.74 2.19 12.92"}, {"state": "PF₃", "formula": "PF₃", "bader_charges_e": {"P1": 2.46}}, {"state": "the surface without its Ni atom", "formula": "Ni₇₅", "moments_muB": {"cell": 57.36}, "work_function_eV": 4.89, "dipole_e_Å": 0.0}, {"state": "Ni(PF₃)", "formula": "NiPF₃", "other_starts_relaxed_by_dft_lie_higher_by_eV": [0.0], "bonded_neighbours_Å": {"Ni1": "P2 1.91"}, "bader_charges_e": {"Ni1": -0.02, "P2": 2.5}, "homo_lumo_gap_eV": {"r²SCAN+rVV10": 1.77}, "positions_Å": "Ni1 6.74 7.72 6.63; P2 7.72 7.91 8.26; F3 9.28 7.96 8.24; F4 7.58 6.83 9.40; F5 7.50 9.17 9.18"}]}, "run_times": ["r²SCAN+rVV10 relaxation in our DFT code, with the learned potential PET-MAD choosing the steps, 6 runs (75 to 80 atoms): 393 to 1,965 s each on 32 vCPUs (AMD EPYC).", "r²SCAN+rVV10 single point in our DFT code, with a search for lower electronic states, 6 runs (75 to 80 atoms): 410 to 811 s each on 32 vCPUs (AMD EPYC).", "rev-vdW-DF2 single point in our DFT code, with a search for lower electronic states, 3 runs (75 to 80 atoms): 137 to 225 s each on 32 vCPUs (AMD EPYC).", "RPBE single point in our DFT code, with a search for lower electronic states, 3 runs (75 to 80 atoms): 139 to 265 s each on 32 vCPUs (AMD EPYC).", "search for low forms with the learned potential PET-MAD and D3(BJ), 2 runs (75 to 80 atoms): 1,270 to 1,345 s each on 16 vCPUs (AMD EPYC).", "anneals by molecular dynamics, and relaxations with a learned potential, and not DFT, 2 runs (75 to 80 atoms): 107 to 129 s each on one shared H100.", "search for a molecule's low forms with the learned potential OrbMol-v2, 2 runs (5 atoms): 12 to 16 s each on 8 vCPUs (AMD EPYC, Intel Xeon).", "r²SCAN+rVV10 relaxation of a molecule in our DFT code, with the learned potential OrbMol-v2 choosing the steps, 3 runs (4 to 5 atoms): 17 to 304 s each on 16 vCPUs (AMD EPYC, Intel Xeon).", "r²SCAN+rVV10 single point of a molecule in our DFT code, with a search for lower electronic states, 2 runs (4 to 5 atoms): 38 to 142 s each on 8 vCPUs (AMD EPYC, AMD EPYC 9755).", "rev-vdW-DF2 single point of a molecule in our DFT code, with a search for lower electronic states, 2 runs (4 to 5 atoms): 18 to 37 s each on 8 vCPUs (AMD EPYC, Intel Xeon).", "RPBE single point of a molecule in our DFT code, with a search for lower electronic states, 2 runs (4 to 5 atoms): 12 to 22 s each on 8 vCPUs (AMD EPYC, Intel Xeon).", "r²SCAN+rVV10 single point of a molecule in our DFT code, with a search for lower electronic states (5 atoms): 145 s on 16 vCPUs (Intel Xeon).", "r²SCAN+rVV10 single point of the bulk crystal in our DFT code, with a search for lower electronic states (1 atoms): 4 s on 16 vCPUs (AMD EPYC).", "rev-vdW-DF2 single point of the bulk crystal in our DFT code, with a search for lower electronic states (1 atoms): 5 s on 16 vCPUs (AMD EPYC).", "RPBE single point of the bulk crystal in our DFT code, with a search for lower electronic states (1 atoms): 5 s on 16 vCPUs (AMD EPYC)."]}